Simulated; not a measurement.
{"material": "amorphous SiO₂/largely crystalline HfO₂ with an oxide layer of 50% B and 50% In", "family": "dipole layers between amorphous silica and largely crystalline hafnia", "design": {"dopant": "B", "codopant": "In", "share": 50}, "added_cations_1e14_per_cm2": {"B": 3.63, "In": 3.63}, "method": "Learned potentials made this structure. NEP89 quenched the two films, and PET-MAD relaxed them, and then, with every mass set to 25 u, melted the middle of the stack at 5000 K, held it at 3200 K for 4.5 ps, cooled it to 1400 K in 9 ps and then to 100 K, and relaxed it. r²SCAN at 500 eV (PAW, Γ point, dipole correction) then relaxed it for up to 12 steps, towards 0.12 eV/Å. Atoms tagged 0 stayed where the potentials put them, and those tagged 2 moved as one body. The undoped stacks' and crystalline oxides' values were calculated beforehand in the DFT code, with the same PAW files. A threshold shift is the vacuum step of a blank, which is the same stack with a layer of HfO₂, less this stack's.", "check_against_measurements": "This method missed its check: for six elements, differences between mean shifts were 0.32 V off, where 0.25 was allowed and predicting no change gives 0.44. That supports a large change's direction, and not its size. The other quantities are unchecked. No measured shift was compared for B. No measured shift was compared for In.", "limits": "There is no silicon channel, gate metal or fixed charge, and the layer was put at the interface by hand. The potentials have no explicit long-range electrostatics. PET-MAD's energies favour large dipoles more than r²SCAN's do, so it probably exaggerates differences between layers. The slab's free faces can set its gap. The melt's height is fixed by an assumed volume for each oxide, which the added thickness mostly repeats.", "note": "This is one small glass. Its step scatters from glass to glass by 0.6 to 1.2 V, depending on the layer, so only the mean of many is a prediction. A state's shares are as the DFT code divides it among the atoms, and another division would give other shares.", "zero_of_the_shifts": "The blank only adds HfO₂ to HfO₂, which should shift nothing, yet its vacuum step lies 0.26 ± 0.05 V from that of the stack with no layer, for an unknown cause. So the zero of these shifts is unsure by about that much, and those from the blank were mostly more negative than the measured ones. This layer's mean shift is negative from the blank and positive from the stack with no layer, so the calculation doesn't show which way it moves a threshold.", "threshold_shift_of_all_cells_V": {"mean": -0.071, "standard_error": 0.074, "cells": 126, "mean_from_the_stack_with_no_layer": 0.189}, "r2SCAN": {"vacuum_step_hafnia_less_silica_eV": -1.655, "slab_gap_eV": 3.53, "highest_filled_state_shares": {"O": 0.95, "Si": 0.04, "Hf": 0.0, "In": 0.01, "B": 0.01}, "lowest_empty_state_shares": {"O": 0.53, "Si": 0.03, "Hf": 0.07, "In": 0.34, "B": 0.04}, "threshold_shift_V": -0.25, "largest_force_left_eV_per_angstrom": 0.099, "dopants": {"B": {"effective_coordination_number": 3.17, "oxygen_bond_angstrom": 1.399, "share_of_its_oxygens_on_Si": 0.83, "share_of_its_oxygens_on_Hf": 0.08}, "In": {"effective_coordination_number": 4.81, "oxygen_bond_angstrom": 2.127, "share_of_its_oxygens_on_Si": 0.5, "share_of_its_oxygens_on_Hf": 0.44}}, "Si_O_Si_bridges": 39, "oxygens_on_one_Si": 18, "O_O_bonds": 0}, "structure_from_the_learned_potentials": {"cell_angstrom": [10.5, 10.5, 29.0], "elements": "O O O O O Si O Si O O O O Si O Si O Si O Si O O O O Si O Si Si Si O Si O O O Si O Si Si O Si Si O O Si O O Si O Si O O O O O O O Si Si O O O O Si O O O O O O Si O O Si O Hf O O O O Hf Hf O O Hf O O Hf O O Hf O Hf O O O O O Hf O Hf O O O O O O O Hf O O O Hf Hf Hf O O Hf O Hf Hf O O O Hf Hf Hf O O O O O O Hf Hf Hf O O Hf O O O O O O Hf O In O O O In O O B O O In B B O O B O O In", "tags": "00010111010101100110000000010110111000000010110111001100010111111011110112222121121122112121222212112222122121122112121222111122211211121111121211111111111111111111", "positions_angstrom": [[1.98, 3.914, 8.076], [7.871, 2.614, 8.194], [5.545, 5.747, 6.698], [5.008, 8.338, 10.524], [4.013, 0.08, 6.118], [3.871, 3.124, 12.545], [3.718, 5.376, 10.631], [1.179, 4.54, 11.939], [9.98, 6.447, 5.316], [6.913, 9.717, 12.63], [4.756, 4.007, 8.465], [5.142, 5.371, 15.719], [0.583, 4.335, 8.805], [7.292, 9.399, 10.023], [3.83, 9.049, 11.425], [0.914, 9.46, 9.055], [7.845, 2.907, 6.579], [10.363, 3.989, 12.728], [1.949, 0.094, 9.663], [8.814, 4.104, 6.058], [8.344, 1.584, 5.743], [6.611, 7.559, 8.375], [1.002, 4.284, 5.662], [5.262, 9.753, 6.734], [1.362, 9.98, 6.542], [8.335, 0.04, 6.266], [10.143, 5.045, 6.156], [9.938, 0.728, 11.297], [5.351, 8.254, 6.11], [7.202, 10.036, 15.392], [9.916, 1.627, 12.651], [2.798, 0.661, 8.369], [6.196, 3.421, 14.945], [7.912, 9.098, 11.508], [4.054, 1.92, 13.579], [9.176, 7.733, 5.954], [5.084, 4.227, 6.896], [10.095, 8.07, 7.251], [2.203, 3.553, 6.488], [0.196, 9.522, 7.607], [6.27, 3.27, 6.328], [4.989, 9.603, 8.321], [7.292, 2.525, 14.087], [9.394, 0.018, 7.521], [8.8, 1.235, 10.263], [4.716, 4.265, 10.08], [2.123, 1.965, 6.183], [1.773, 6.301, 14.422], [9.405, 9.737, 11.665], [6.216, 4.692, 10.524], [6.756, 10.362, 6.605], [8.835, 9.25, 5.337], [2.781, 7.943, 11.784], [5.913, 7.117, 12.894], [10.26, 2.956, 8.978], [2.582, 0.539, 6.77], [6.294, 7.138, 6.827], [3.165, 10.278, 10.658], [7.734, 7.048, 6.147], [0.379, 10.463, 19.059], [8.509, 3.77, 10.619], [7.285, 4.154, 11.595], [4.498, 2.929, 11.058], [1.671, 5.835, 12.82], [0.908, 0.905, 10.629], [10.331, 5.324, 7.759], [1.949, 4.949, 15.287], [0.863, 4.838, 10.359], [8.793, 2.641, 9.502], [8.464, 9.067, 15.129], [3.7, 4.014, 6.08], [5.985, 8.742, 9.311], [5.478, 9.936, 19.377], [1.775, 7.249, 22.156], [5.272, 0.566, 23.684], [0.024, 0.879, 21.858], [5.271, 3.373, 23.622], [1.566, 4.272, 18.562], [8.775, 1.999, 22.151], [5.27, 0.87, 17.995], [1.704, 2.106, 16.152], [1.772, 0.566, 23.679], [3.408, 3.421, 19.35], [5.874, 9.238, 14.729], [5.276, 8.626, 23.63], [5.276, 7.25, 22.161], [4.116, 7.848, 17.549], [3.104, 10.438, 18.555], [3.525, 9.914, 23.256], [1.78, 7.882, 19.883], [0.026, 9.916, 23.254], [6.843, 4.875, 18.265], [3.524, 0.88, 21.864], [8.775, 5.813, 23.681], [5.27, 5.812, 23.684], [7.028, 8.658, 21.679], [1.417, 0.543, 17.434], [0.024, 6.132, 21.862], [8.794, 0.823, 18.158], [5.261, 2.404, 19.927], [1.773, 5.812, 23.677], [3.524, 6.133, 21.861], [1.771, 3.373, 23.617], [7.024, 6.134, 21.869], [4.194, 5.139, 18.889], [3.518, 3.402, 21.667], [0.022, 4.662, 23.246], [5.237, 7.453, 20.036], [0.024, 8.653, 21.676], [8.983, 4.61, 19.619], [0.101, 3.327, 19.561], [3.52, 4.663, 23.248], [5.273, 1.998, 22.155], [8.784, 2.084, 20.002], [9.956, 7.768, 17.737], [7.026, 9.916, 23.26], [4.054, 2.537, 17.615], [1.773, 1.998, 22.148], [6.94, 8.536, 19.531], [1.778, 8.624, 23.625], [8.773, 3.374, 23.62], [0.019, 3.404, 21.663], [10.233, 8.638, 15.944], [5.28, 6.104, 17.607], [10.39, 8.654, 19.568], [6.988, 7.346, 17.878], [7.022, 3.407, 21.669], [7.024, 0.884, 21.87], [8.776, 8.625, 23.633], [7.019, 10.299, 17.005], [1.705, 9.446, 16.2], [7.022, 4.663, 23.253], [7.162, 3.366, 19.544], [3.621, 8.693, 19.414], [8.737, 7.341, 20.022], [8.779, 0.567, 23.681], [8.628, 6.028, 18.218], [1.805, 2.257, 20.073], [7.068, 1.991, 18.075], [4.357, 0.281, 16.249], [8.845, 3.022, 14.239], [3.533, 8.656, 21.674], [3.176, 7.18, 14.484], [8.776, 7.252, 22.162], [9.968, 0.055, 16.687], [3.992, 6.421, 12.406], [8.488, 9.822, 19.418], [0.521, 7.221, 14.835], [2.312, 3.433, 12.275], [0.726, 3.966, 16.557], [7.528, 5.368, 12.627], [4.521, 9.539, 12.845], [5.788, 9.354, 13.31], [4.548, 4.466, 13.49], [9.557, 5.076, 16.862], [3.718, 8.825, 15.658], [7.111, 6.686, 12.44], [5.337, 4.489, 14.709], [8.01, 7.506, 11.795], [6.942, 2.822, 12.513], [9.738, 2.876, 13.182], [10.282, 2.28, 17.878], [7.202, 1.023, 14.68], [3.644, 2.114, 15.522]]}, "structure_after_r2SCAN": {"cell_angstrom": [10.5, 10.5, 29.0], "elements": "O O O O O Si O Si O O O O Si O Si O Si O Si O O O O Si O Si Si Si O Si O O O Si O Si Si O Si Si O O Si O O Si O Si O O O O O O O Si Si O O O O Si O O O O O O Si O O Si O Hf O O O O Hf Hf O O Hf O O Hf O O Hf O Hf O O O O O Hf O Hf O O O O O O O Hf O O O Hf Hf Hf O O Hf O Hf Hf O O O Hf Hf Hf O O O O O O Hf Hf Hf O O Hf O O O O O O Hf O In O O O In O O B O O In B B O O B O O In", "tags": "00010111010101100110000000010110111000000010110111001100010111111011110112222121121122112121222212112222122121122112121222111122211211121111121211111111111111111111", "positions_angstrom": [[1.98, 3.914, 8.076], [7.871, 2.614, 8.194], [5.545, 5.747, 6.698], [4.972, 8.285, 10.476], [4.013, 0.08, 6.118], [3.818, 3.003, 12.338], [3.643, 5.297, 10.571], [1.109, 4.393, 11.869], [9.98, 6.447, 5.316], [6.77, 9.52, 12.531], [4.756, 4.007, 8.465], [5.003, 5.276, 15.439], [0.583, 4.335, 8.805], [7.273, 9.405, 9.972], [3.73, 8.944, 11.338], [0.914, 9.46, 9.055], [7.845, 2.907, 6.579], [10.317, 3.854, 12.719], [1.941, 0.094, 9.658], [8.814, 4.104, 6.058], [8.344, 1.584, 5.743], [6.611, 7.559, 8.375], [1.002, 4.284, 5.662], [5.262, 9.753, 6.734], [1.362, 9.98, 6.542], [8.335, 0.04, 6.266], [10.143, 5.045, 6.156], [9.905, 0.68, 11.266], [5.351, 8.254, 6.11], [7.072, 9.836, 15.121], [9.905, 1.49, 12.671], [2.798, 0.661, 8.369], [6.1, 3.302, 14.773], [7.866, 9.049, 11.445], [4.031, 1.774, 13.32], [9.176, 7.733, 5.954], [5.084, 4.227, 6.896], [10.095, 8.07, 7.251], [2.203, 3.553, 6.488], [0.196, 9.522, 7.607], [6.27, 3.27, 6.328], [4.989, 9.603, 8.321], [7.209, 2.39, 13.976], [9.394, 0.018, 7.521], [8.77, 1.277, 10.286], [4.697, 4.24, 10.041], [2.123, 1.965, 6.183], [1.706, 6.135, 14.278], [9.354, 9.689, 11.601], [6.157, 4.727, 10.545], [6.756, 10.362, 6.605], [8.835, 9.25, 5.337], [2.635, 7.835, 11.512], [5.888, 7.223, 12.858], [10.26, 2.956, 8.978], [2.582, 0.539, 6.77], [6.294, 7.138, 6.827], [3.142, 10.271, 10.675], [7.734, 7.048, 6.147], [0.132, 10.332, 18.605], [8.483, 3.844, 10.568], [7.256, 4.16, 11.562], [4.483, 2.839, 10.88], [1.642, 5.684, 12.687], [0.875, 0.892, 10.61], [10.331, 5.324, 7.759], [1.905, 4.79, 15.134], [0.795, 4.828, 10.342], [8.788, 2.668, 9.498], [8.341, 8.911, 14.731], [3.7, 4.014, 6.08], [5.965, 8.732, 9.294], [5.202, 9.829, 18.967], [1.511, 7.092, 21.656], [5.008, 0.409, 23.184], [-0.24, 0.722, 21.357], [5.007, 3.216, 23.122], [1.289, 4.18, 18.127], [8.512, 1.842, 21.651], [5.014, 0.806, 17.633], [1.414, 1.989, 15.652], [1.508, 0.409, 23.179], [3.106, 3.342, 18.905], [5.79, 8.913, 14.63], [5.012, 8.469, 23.13], [5.012, 7.093, 21.66], [3.842, 7.79, 17.118], [2.857, 10.351, 18.11], [3.262, 9.758, 22.755], [1.529, 7.743, 19.407], [-0.238, 9.76, 22.753], [6.561, 4.799, 17.878], [3.26, 0.723, 21.364], [8.511, 5.657, 23.181], [5.006, 5.655, 23.183], [6.765, 8.501, 21.178], [1.17, 0.474, 16.999], [-0.24, 5.975, 21.362], [8.567, 0.667, 17.749], [5.001, 2.253, 19.439], [1.509, 5.656, 23.177], [3.26, 5.976, 21.361], [1.507, 3.216, 23.116], [6.76, 5.977, 21.368], [3.893, 5.057, 18.524], [3.254, 3.246, 21.166], [-0.242, 4.505, 22.746], [5.015, 7.312, 19.502], [-0.24, 8.496, 21.175], [8.722, 4.479, 19.127], [-0.164, 3.214, 19.085], [3.256, 4.506, 22.748], [5.009, 1.842, 21.654], [8.532, 1.957, 19.524], [9.734, 7.645, 17.282], [6.762, 9.759, 22.76], [3.76, 2.456, 17.208], [1.509, 1.841, 21.648], [6.703, 8.471, 19.006], [1.514, 8.467, 23.125], [8.509, 3.218, 23.12], [-0.245, 3.247, 21.163], [10.105, 8.527, 15.531], [5.009, 6.067, 17.298], [10.145, 8.519, 19.095], [6.757, 7.255, 17.39], [6.758, 3.25, 21.168], [6.761, 0.727, 21.37], [8.512, 8.468, 23.133], [6.913, 10.064, 16.75], [1.532, 9.407, 15.735], [6.759, 4.507, 22.752], [6.91, 3.248, 19.059], [3.358, 8.596, 18.945], [8.475, 7.201, 19.526], [8.515, 0.41, 23.181], [8.358, 5.917, 17.743], [1.526, 2.107, 19.575], [6.832, 1.882, 17.599], [4.235, 0.257, 15.85], [8.771, 2.878, 14.207], [3.269, 8.5, 21.174], [3.078, 7.036, 14.27], [8.512, 7.095, 21.661], [9.757, -0.069, 16.27], [3.84, 6.361, 12.303], [8.286, 9.708, 19.077], [0.404, 6.999, 14.598], [2.242, 3.266, 12.101], [0.407, 3.818, 16.101], [7.394, 5.368, 12.642], [4.395, 9.184, 12.831], [5.739, 8.764, 13.161], [4.485, 4.342, 13.262], [9.275, 4.967, 16.378], [3.594, 8.839, 15.223], [7.097, 6.693, 12.398], [5.244, 4.356, 14.499], [7.988, 7.432, 11.684], [6.962, 2.78, 12.4], [9.69, 2.733, 13.17], [10.037, 2.159, 17.408], [7.077, 0.868, 14.49], [3.382, 2.07, 15.174]]}, "run_times": ["melt and quench of 2 cells with the learned potential PET-MAD, 64 runs (164 atoms): 2,041 to 6,182 s each on 4 vCPUs (AMD EPYC, Intel Xeon).", "r²SCAN relaxation, 128 runs (164 atoms): 115 to 1,090 s each on 16 vCPUs (AMD EPYC, Intel Xeon).", "HSE06 single point, 4 runs (164 atoms): 442 to 849 s each on 16 vCPUs (AMD EPYC, Intel Xeon)."]}